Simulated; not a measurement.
{"formula": "TiNi3Zn2", "space_group": "P4/mmm", "property": "plasma frequency and Fermi velocity", "method": {"name": "r²SCAN", "program": "The DFT code and BoltzTraP2 26.3.1", "known_error": "In our tests on 28 metals, its plasma frequencies missed the measured ones by 13% in the median and were mostly too high, most of all in the magnets Fe and FeSn, at 1.7 and 2.6 times the measured."}, "notes": ["BoltzTraP2 interpolated the bands from 1710 irreducible k-points. The sums over the Fermi surface are at 300 K, without spin–orbit coupling. The plasma frequency is Drude's, unscreened. All electrons are taken to have one mean free path λ, which isn't calculated. Correlations that make electrons heavier are left out.", "These are the figures of the magnetic order that is given, and can change much with that order."], "caution": "The crystal's structure or ground state is in some doubt; see the notes after the results.", "structure": {"cell": {"a": 2.73, "c": 9.737}, "sites": [["Ti", "1a", 0, 0, 0], ["Ni", "1d", 0.5, 0.5, 0.5], ["Ni", "2h", 0.5, 0.5, 0.1785], ["Zn", "2g", 0, 0, 0.3401]], "relaxed_in": "r²SCAN", "starting_structure": "a calculated one from the Alexandria database"}, "values": {"plasma_frequency_eV": 4.38, "rms_fermi_velocity_1e5_m_per_s": 4.4, "resistivity_times_mean_free_path_1e-16_ohm_m2": 12.3, "lowest_plasma_frequency_eV": 4.18, "highest_plasma_frequency_eV": 4.76, "resistivity_times_mean_free_path_along_best_axis_1e-16_ohm_m2": 12.0, "resistivity_times_mean_free_path_along_worst_axis_1e-16_ohm_m2": 12.7, "spin_polarisation_of_current_percent": 16}, "ground_state": {"method": "r²SCAN", "program": "dft", "energy_above_hull_meV_per_atom": 62, "magnetic_order": "ferromagnetic", "kind_of_order_is_decided_in_this_method": false}, "notes_on_the_results": {"notes": ["The plasma frequency is 4.18 eV in the ab plane and 4.76 along c, with a root mean square of 4.38.", "The resistivity times λ is 12.0 × 10⁻¹⁶ Ω m² in the ab plane and 12.7 along c, with a harmonic mean of 12.3.", "The mean plasma frequency is 3.34 eV for the majority spin and 2.83 eV for the minority spin, which add in squares. In these sums the two spins have 0.28 and 0.18 states per eV and atom, with root-mean-square velocities of 4.33 and 4.52 × 10⁵ m/s. With one relaxation time, the current's spin polarisation is 16%, in favour of the majority spin.", "The remaining notes are on the crystal's structure and ground state.", "Another structure of this formula, one from Alexandria in space group P-3m1, lies 46 meV per atom below the crystal.", "The magnetic order is undecided, since the lowest states are too close to rank with confidence. DFT often gives a metal weak moments that the real one lacks, so this one's may not be real."]}, "run_times": {"this_property": ["r²SCAN single point with band energies (6 atoms, 1,296 k-points, bands at 110 k-points, spin-polarised): 22 s on 4 vCPUs (AMD EPYC).", "r²SCAN single point with band energies, 7 runs (6 atoms, 1,296 k-points, spin-polarised): from 13 s (bands at 670 k-points) to 19 s (bands at 855 k-points) on 16 vCPUs, summing to 1.8 min.", "BoltzTraP2, band interpolation and Boltzmann transport, 4 runs (6 atoms, 17 bands): from 11 s (110 irreducible k-points) to 34 s (1,710 irreducible k-points) on 4 vCPUs (Intel Xeon), summing to 76 s.", "Together these used 35 vCPU-minutes."]}}